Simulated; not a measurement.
{"formula": "C14H26N4O10", "space_group": "P-1", "property": "electric field gradients and quadrupole couplings", "method": {"name": "r²SCAN+rVV10", "program": "dft", "known_error": "In our tests on 74 crystals, 83 quadrupole couplings of various elements lay typically 10% from the measured ones, and within 25% four times in five, though small ones can be far off."}, "notes": ["The gradients are for atoms at rest. Vzz is the tensor's principal value of largest size. A coupling is the size of eQVzz/h, for the isotope's tabulated quadrupole moment Q (Stone, IAEA, INDC(NDS)-0833, 2021). A site's number counts its element's sites in the structure's order.", "Our tests had no ²H, and no ¹⁴N in a molecule. Where water or a CH₃, NH₃ or NH₄ group turns, a measured coupling is an average, and can be far smaller.", "The remaining notes are on the crystal's structure and ground state.", "In a crystal of molecules, the gap in r²SCAN+rVV10 was typically 35 to 45% narrower than by G₀W₀ in our tests."], "caution": "Some of these results are doubtful; see the notes after them.", "values": {"sites": {"C1": {"Vzz_1e21_V_per_m2": 3.1, "asymmetry": 0.37}, "C2": {"Vzz_1e21_V_per_m2": 2.87, "asymmetry": 0.18}, "C3": {"Vzz_1e21_V_per_m2": 3.12, "asymmetry": 0.11}, "C4": {"Vzz_1e21_V_per_m2": 3.38, "asymmetry": 0.28}, "C5": {"Vzz_1e21_V_per_m2": 4.0, "asymmetry": 0.2}, "C6": {"Vzz_1e21_V_per_m2": 2.47, "asymmetry": 0.34}, "C7": {"Vzz_1e21_V_per_m2": 3.65, "asymmetry": 0.22}, "H1": {"Vzz_1e21_V_per_m2": 2.68, "asymmetry": 0.06, "isotope": "2H", "quadrupole_coupling_size_MHz": 0.185, "highest_NQR_line_MHz": 0.142}, "H2": {"Vzz_1e21_V_per_m2": 2.7, "asymmetry": 0.07, "isotope": "2H", "quadrupole_coupling_size_MHz": 0.187, "highest_NQR_line_MHz": 0.143}, "H3": {"Vzz_1e21_V_per_m2": 2.66, "asymmetry": 0.06, "isotope": "2H", "quadrupole_coupling_size_MHz": 0.184, "highest_NQR_line_MHz": 0.14}, "H4": {"Vzz_1e21_V_per_m2": 2.77, "asymmetry": 0.06, "isotope": "2H", "quadrupole_coupling_size_MHz": 0.191, "highest_NQR_line_MHz": 0.146}, "H5": {"Vzz_1e21_V_per_m2": 2.56, "asymmetry": 0.1, "isotope": "2H", "quadrupole_coupling_size_MHz": 0.177, "highest_NQR_line_MHz": 0.137}, "H6": {"Vzz_1e21_V_per_m2": 2.72, "asymmetry": 0.03, "isotope": "2H", "quadrupole_coupling_size_MHz": 0.188, "highest_NQR_line_MHz": 0.142}, "H7": {"Vzz_1e21_V_per_m2": 2.67, "asymmetry": 0.07, "isotope": "2H", "quadrupole_coupling_size_MHz": 0.184, "highest_NQR_line_MHz": 0.141}, "H8": {"Vzz_1e21_V_per_m2": 2.52, "asymmetry": 0.06, "isotope": "2H", "quadrupole_coupling_size_MHz": 0.174, "highest_NQR_line_MHz": 0.133}, "H9": {"Vzz_1e21_V_per_m2": 2.28, "asymmetry": 0.05, "isotope": "2H", "quadrupole_coupling_size_MHz": 0.158, "highest_NQR_line_MHz": 0.12}, "H10": {"Vzz_1e21_V_per_m2": 2.22, "asymmetry": 0.05, "isotope": "2H", "quadrupole_coupling_size_MHz": 0.154, "highest_NQR_line_MHz": 0.117}, "H11": {"Vzz_1e21_V_per_m2": 2.67, "asymmetry": 0.03, "isotope": "2H", "quadrupole_coupling_size_MHz": 0.185, "highest_NQR_line_MHz": 0.14}, "H12": {"Vzz_1e21_V_per_m2": 3.14, "asymmetry": 0.11, "isotope": "2H", "quadrupole_coupling_size_MHz": 0.217, "highest_NQR_line_MHz": 0.169}, "H13": {"Vzz_1e21_V_per_m2": 3.57, "asymmetry": 0.09, "isotope": "2H", "quadrupole_coupling_size_MHz": 0.247, "highest_NQR_line_MHz": 0.191}, "O1": {"Vzz_1e21_V_per_m2": -12.7, "asymmetry": 0.52, "isotope": "17O", "quadrupole_coupling_size_MHz": 7.84, "highest_NQR_line_MHz": 2.24}, "O2": {"Vzz_1e21_V_per_m2": -12.1, "asymmetry": 0.61, "isotope": "17O", "quadrupole_coupling_size_MHz": 7.49, "highest_NQR_line_MHz": 2.11}, "O3": {"Vzz_1e21_V_per_m2": -13.4, "asymmetry": 0.5, "isotope": "17O", "quadrupole_coupling_size_MHz": 8.32, "highest_NQR_line_MHz": 2.39}, "O4": {"Vzz_1e21_V_per_m2": -12.3, "asymmetry": 0.91, "isotope": "17O", "quadrupole_coupling_size_MHz": 7.62, "highest_NQR_line_MHz": 2.05}, "O5": {"Vzz_1e21_V_per_m2": -12.0, "asymmetry": 0.63, "isotope": "17O", "quadrupole_coupling_size_MHz": 7.44, "highest_NQR_line_MHz": 2.09}, "N1": {"Vzz_1e21_V_per_m2": 3.3, "asymmetry": 0.2, "Vzz_axis": "towards a neighbouring C", "isotope": "14N", "quadrupole_coupling_size_MHz": 1.63, "highest_NQR_line_MHz": 1.3}, "N2": {"Vzz_1e21_V_per_m2": 2.7, "asymmetry": 0.22, "Vzz_axis": "towards a neighbouring C", "isotope": "14N", "quadrupole_coupling_size_MHz": 1.34, "highest_NQR_line_MHz": 1.07}}}, "structure": {"cell": {"a": 6.405, "b": 8.132, "c": 9.772, "alpha": 112.59, "beta": 105.62, "gamma": 96.16}, "sites": [["C", "2i", 0.0664, 0.3767, 0.2944], ["C", "2i", 0.083, 0.0654, 0.664], ["C", "2i", 0.1038, 0.8872, 0.4083], ["C", "2i", 0.1173, 0.5981, 0.8252], ["C", "2i", 0.1642, 0.1472, 0.8411], ["C", "2i", 0.1883, 0.9502, 0.5713], ["C", "2i", 0.3824, 0.8872, 0.6449], ["H", "2i", -0.0006, 0.28, 0.3332], ["H", "2i", 0.0501, 0.5179, 0.8777], ["H", "2i", 0.1465, 0.5088, 0.3962], ["H", "2i", 0.1868, 0.7999, 0.3368], ["H", "2i", 0.1764, 0.2008, 0.1199], ["H", "2i", 0.1738, 0.8442, 0.0257], ["H", "2i", 0.2261, 0.5254, 0.7681], ["H", "2i", 0.3106, 0.8589, 0.9042], ["H", "2i", 0.3354, 0.4155, 0.2233], ["H", "2i", 0.3449, 0.2648, 0.307], ["H", "2i", 0.4025, 0.7591, 0.0197], ["H", "2i", 0.4631, 0.3341, 0.8018], ["H", "2i", 0.4837, 0.7162, 0.3592], ["O", "2i", 0.0528, 0.0801, 0.9037], ["O", "2i", 0.3273, 0.2851, 0.9152], ["O", "2i", 0.4319, 0.9258, 0.7893], ["O", "2i", 0.4338, 0.6325, 0.2473], ["O", "2i", 0.4827, 0.7945, 0.5587], ["N", "2i", 0.2418, 0.3086, 0.2317], ["N", "2i", 0.2583, 0.7766, 0.9534]], "relaxed_in": "r²SCAN+rVV10", "starting_structure": "a measured one from the Crystallography Open Database"}, "ground_state": {"method": "r²SCAN+rVV10", "program": "dft", "energy_above_hull_meV_per_atom": 107, "magnetic_order": "none"}, "notes_on_the_results": {"notes": ["By Löwdin's projections, N1's p orbital along the axis of Vzz holds 1.25 electrons, and the two across it 1.43 each on average; N2's p orbital along the axis of Vzz holds 1.26 electrons, and the two across it 1.42 each on average. These counts move charge from anions to cations, so they compare only between sites with like neighbours, and to about 0.03 electron. In our tests an imbalance of under 0.2 electron followed the gradient poorly.", "Where the asymmetry is near 1, Vzz's sign and axis say little."]}, "run_times": {"this_property": ["r²SCAN+rVV10 single point with electric field gradients (54 atoms, 96 k-points): 20 s on 16 vCPUs (AMD EPYC).", "r²SCAN+rVV10 single point (54 atoms, 96 k-points): 37 s on 16 vCPUs (AMD EPYC).", "Together these used 15 vCPU-minutes."]}}